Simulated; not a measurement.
{"material": "ScPd₃ on AlN(0001)", "family": "contacts to nitride semiconductors", "design": {"semiconductor": "AlN", "face": "(0001)", "contact": "ScPd3"}, "name": "ScPd₃ on AlN(0001)", "semiconductor": "AlN", "semiconductor_face": "(0001)", "contact": "ScPd3", "contact_structure": "relaxed from COD 1523568", "contact_space_group": "Pm-3m", "spin": "none, so any magnetic order is left out", "terminating_element": null, "segregated_element": null, "method": "Periodic cells of alternating semiconductor and contact, each with two interfaces and its own orientation of the contact, which takes the strain. The learned potential PET-MAD chose each cell's endings and arrangement. Our DFT code then relaxed all but the semiconductor's middle in r²SCAN (PAW, 480 eV). A barrier joins r²SCAN's Fermi level to the bulk's HSE06 band edges through the electrostatic potential in that middle, with spin–orbit coupling in the valence edge. It is the named face's, and the interface energy is the mean of that face's and the opposite one's. The interface energy is against the bulk semiconductor and the strained contact, whose strain energy is the learned potential's, at the chemical potentials given, which are in the middle of any range that is left free, and against the pure element for any added atoms. That with no reservoir has each cell at the potentials that favour it least, of those that the two crystals allow. A relaxation has settled once its forces are under 0.12 eV/Å and the next step promises under 0.03 eV, or once they are under 0.35 eV/Å and two steps have gained under 0.03 eV.", "check_against_measurements": {"summary": "This method failed its comparison with measurements on such contacts. Against published electron barriers of 13 contacts on GaN and AlN, it was 1.16 eV off (root mean square), though studies of n-type and p-type layers differ by more than that among themselves. Within one study, the difference between two contacts was 1.00 eV off, which is worse than the 0.42 eV of predicting none. AlGaN₂, BN, most compounds and interface energies are unchecked. That comparison came before the search was made to favour stoichiometric faces, and a rerun of most of its cases was still worse than predicting none. The calculated gaps of GaN and AlN are 3.15 and 5.61 eV, against a measured 3.43 (Liu et al., MRS Proceedings) and 6.02 (Physical Review B 82, 075208, 2010). So these values are this method's, and aren't known to be a real contact's.", "properties": {}}, "notes": ["on this polar face the barrier is rough, as the potential's slope in the semiconductor's middle is followed in a straight line to the face", "every interface is clean and at 0 K; the search lets the outer 3 to 4 Å of each crystal mix, which for a reactive metal can take up most or all of the contact, as that may be only 11 Å thick", "the search is short and can miss the lowest arrangement, and the barriers have no image lowering or band bending", "the k-mesh is shifted to leave out the zone's centre, so states at a band's very edge aren't sampled; a negative barrier means that the Fermi level lies in the band, and its size is rough", "VASP supplied the band edges' small steps from the k-mesh to the true extrema, and the spin–orbit shift", "in choosing the cells, any more or less N than a stoichiometric face has was priced at whichever end of the semiconductor's range of chemical potentials favours it least", "the search could add or remove outer atoms, so the element that meets the contact needn't be the one that usually ends this face"], "electron_barrier_eV": 2.87, "hole_barrier_eV": 2.74, "hse06_band_gap_eV": 5.61, "interface_energy_J_per_m2": 1.63, "interface_energy_with_no_reservoir_J_per_m2": 2.15, "values_are": "means over the cells", "cells_without_a_result": 0, "barrier_standard_error_eV": 0.17, "barrier_standard_error_is": "from these cells' scatter", "chemical_potentials_against_the_elements_eV": {"Al": -1.63, "N": -1.63, "Sc": -1.77, "Pd": -0.59}, "cells": [{"contact_face": "(100)", "contact_strains_percent": [-0.5, -4.3], "area_angstrom2": 75.2, "formula": "Al81N81Pd60Sc20", "electron_barrier_eV": 2.7, "hole_barrier_eV": 2.91, "interface_energy_J_per_m2": 1.61, "rough_electron_barrier_at_the_opposite_face_eV": 3.09, "k_mesh": [6, 2, 1], "largest_force_eV_per_angstrom": 0.031, "relaxation_settled": true, "thickest_mixed_layer_angstrom": 0.0, "contact_atoms": 80, "contact_atoms_over_3.6_angstrom_from_the_semiconductors": 60, "structure_from_the_learned_potential": {"lattice_angstrom": [[0.0, 5.38, 0.0], [-13.977, -2.69, 0.0], [5.983, -1.096, 39.07]], "species": ["Pd", "Pd", "Pd", "Pd", "Pd", "Pd", "Pd", "Pd", "Pd", "Pd", "Pd", "Pd", "Pd", "Pd", "Sc", "Sc", "Sc", "Pd", "Sc", "Sc", "N", "N", "N", "N", "N", "N", "N", "N", "N", "Al", "Al", "Al", "Al", "Al", "Al", "Al", "Al", "Al", "N", "N", "N", "N", "N", "N", "N", "N", "N", "Al", "Al", "Al", "Al", "Al", "Al", "Al", "Al", "Al", "N", "N", "N", "N", "N", "N", "N", "N", "N", "Al", "Al", "Al", "Al", "Al", "Al", "Al", "Al", "Al", "N", "N", "N", "N", "N", "N", "N", "N", "N", "Al", "Al", "Al", "Al", "Al", "Al", "Al", "Al", "Al", "N", "N", "N", "N", "N", "N", "N", "N", "N", "Al", "Al", "Al", "Al", "Al", "Al", "Al", "Al", "Al", "N", "N", "N", "N", "N", "N", "N", "N", "N", "Al", "Al", "Al", "Al", "Al", "Al", "Al", "Al", "Al", "N", "N", "N", "N", "N", "N", "N", "N", "N", "Al", "Al", "Al", "Al", "Al", "Al", "Al", "Al", "Al", "N", "N", "N", "N", "N", "N", "N", "N", "N", "Al", "Al", "Al", "Al", "Al", "Al", "Al", "Al", "Al", "N", "N", "N", "N", "N", "N", "N", "N", "N", "Al", "Al", "Al", "Al", "Al", "Al", "Al", "Al", "Al", "Pd", "Pd", "Pd", "Pd", "Pd", "Pd", "Pd", "Pd", "Pd", "Pd", "Pd", "Pd", "Pd", "Pd", "Pd", "Sc", "Sc", "Sc", "Sc", "Sc", "Pd", "Pd", "Pd", "Pd", "Pd", "Pd", "Pd", "Pd", "Pd", "Pd", "Sc", "Sc", "Sc", "Sc", "Sc", "Pd", "Pd", "Pd", "Pd", "Pd", "Pd", "Pd", "Pd", "Pd", "Pd", "Pd", "Pd", "Pd", "Pd", "Pd", "Sc", "Sc", "Sc", "Sc", "Sc", "Pd", "Pd", "Pd", "Pd", "Pd"], "cartesian_positions_angstrom": [[-2.627, 4.23, -14.43], [-8.247, 1.542, -14.43], [-2.632, 1.536, -14.401], [-8.24, -1.153, -14.399], [-5.441, 4.184, -14.355], [-5.433, 1.493, -14.354], [-11.006, 1.553, -14.322], [-13.846, 1.552, -14.318], [-11.009, -1.16, -14.29], [-13.84, -1.161, -14.287], [-6.911, 2.807, -12.419], [-3.964, 0.116, -12.418], [-9.542, 0.312, -12.373], [-1.345, 2.997, -12.371], [-12.424, 0.146, -12.339], [-4.143, 2.821, -12.311], [-6.732, 0.133, -12.31], [-12.424, 2.801, -12.303], [-9.57, 3.073, -12.014], [-1.298, 0.378, -12.015], [-7.841, 2.69, -10.333], [-3.03, 0.001, -10.332], [-10.842, 2.7, -10.296], [-0.03, 0.01, -10.297], [-6.242, 0.011, -10.259], [-4.628, 2.701, -10.258], [-12.424, 0.011, -10.232], [-9.326, -0.06, -10.228], [-1.544, 2.631, -10.225], [-6.221, 1.822, -9.719], [-4.65, -0.867, -9.719], [-12.424, 1.806, -9.686], [-10.896, -0.892, -9.64], [-7.766, -0.92, -9.647], [-13.952, -0.893, -9.639], [-3.104, 1.771, -9.646], [-9.325, 1.708, -9.625], [-1.546, 4.399, -9.624], [-6.223, 1.808, -7.804], [-4.648, -0.882, -7.804], [-12.424, 1.801, -7.782], [-7.768, -0.906, -7.762], [-3.103, 1.784, -7.761], [-1.552, 4.472, -7.756], [-9.319, 1.782, -7.757], [-10.873, -0.902, -7.753], [-13.974, -0.902, -7.752], [-4.665, 2.7, -7.199], [-6.206, 0.01, -7.199], [-12.424, 0.006, -7.168], [-10.875, 2.687, -7.162], [-13.973, 2.687, -7.162], [-7.761, 2.685, -7.164], [-3.11, -0.004, -7.163], [-9.318, -0.014, -7.154], [-1.553, 2.676, -7.154], [-12.424, 0.001, -5.273], [-9.316, -0.003, -5.268], [-10.871, 2.686, -5.272], [-6.21, 0.002, -5.292], [-7.764, 2.687, -5.274], [-3.107, -0.002, -5.274], [-4.662, 2.692, -5.292], [-0.0, -0.004, -5.271], [-1.555, 2.687, -5.268], [-0.0, 1.791, -4.676], [-10.871, -0.898, -4.676], [-12.424, 1.791, -4.674], [-7.76, -0.897, -4.68], [-9.316, 1.792, -4.674], [-4.662, 4.482, -4.682], [-6.209, 1.792, -4.682], [-1.555, 4.481, -4.674], [-3.112, 1.793, -4.68], [0.0, 1.793, -2.781], [-10.871, -0.897, -2.781], [-12.424, 1.793, -2.781], [-7.765, -0.897, -2.781], [-9.318, 1.793, -2.781], [-4.659, 4.483, -2.781], [-6.212, 1.793, -2.781], [-1.553, 4.483, -2.781], [-3.106, 1.793, -2.781], [-12.424, 0.0, -2.193], [-9.318, 0.0, -2.193], [-10.871, 2.69, -2.193], [-6.212, 0.0, -2.193], [-7.765, 2.69, -2.193], [-3.106, 0.0, -2.193], [-4.659, 2.69, -2.193], [0.0, 0.0, -2.193], [-1.553, 2.69, -2.193], [-12.424, 0.0, -0.294], [-9.318, 0.0, -0.294], [-10.871, 2.69, -0.294], [-6.212, 0.0, -0.294], [-7.765, 2.69, -0.294], [-3.106, 0.0, -0.294], [-4.659, 2.69, -0.294], [0.0, 0.0, -0.294], [-1.553, 2.69, -0.294], [0.0, 1.793, 0.294], [-10.871, -0.897, 0.294], [-12.424, 1.793, 0.294], [-7.765, -0.897, 0.294], [-9.318, 1.793, 0.294], [-4.659, 4.483, 0.294], [-6.212, 1.793, 0.294], [-1.553, 4.483, 0.294], [-3.106, 1.793, 0.294], [0.0, 1.793, 2.193], [-10.871, -0.897, 2.193], [-12.424, 1.793, 2.193], [-7.765, -0.897, 2.193], [-9.318, 1.793, 2.193], [-4.659, 4.483, 2.193], [-6.212, 1.793, 2.193], [-1.553, 4.483, 2.193], [-3.106, 1.793, 2.193], [-12.424, 0.0, 2.781], [-9.318, 0.0, 2.781], [-10.871, 2.69, 2.781], [-6.212, 0.0, 2.781], [-7.765, 2.69, 2.781], [-3.106, 0.0, 2.781], [-4.659, 2.69, 2.781], [0.0, 0.0, 2.781], [-1.553, 2.69, 2.781], [-12.424, 0.0, 4.687], [-9.318, -0.0, 4.69], [-10.871, 2.691, 4.685], [-6.212, 0.0, 4.688], [-7.765, 2.691, 4.685], [-3.106, -0.0, 4.688], [-4.66, 2.69, 4.685], [0.001, 0.001, 4.685], [-1.553, 2.69, 4.687], [-0.0, 1.793, 5.266], [-10.873, -0.897, 5.268], [-12.423, 1.794, 5.265], [-7.764, -0.897, 5.268], [-9.318, 1.796, 5.262], [-4.66, 4.482, 5.267], [-6.213, 1.794, 5.265], [-1.551, 4.484, 5.264], [-3.108, 1.795, 5.263], [-9.317, 1.8, 7.17], [-3.111, 1.797, 7.173], [-12.42, 1.795, 7.176], [-1.548, 4.486, 7.176], [-6.213, 1.795, 7.175], [-0.002, 1.793, 7.18], [-4.658, 4.482, 7.182], [-10.874, -0.896, 7.184], [-7.762, -0.897, 7.185], [-9.318, 0.011, 7.733], [-3.102, 0.005, 7.736], [-1.558, 2.692, 7.738], [-6.208, 0.007, 7.748], [-12.429, 0.006, 7.749], [-13.969, 2.689, 7.75], [-4.665, 2.688, 7.754], [-7.765, 2.686, 7.753], [-10.868, 2.687, 7.752], [-9.32, 0.012, 9.653], [-3.099, 0.004, 9.66], [-1.562, 2.688, 9.664], [-6.208, -0.0, 9.677], [-12.432, -0.002, 9.679], [-13.969, 2.679, 9.682], [-4.666, 2.678, 9.688], [-10.865, 2.68, 9.685], [-7.769, 2.678, 9.687], [-7.774, -0.889, 10.229], [-10.868, -0.89, 10.233], [-4.642, -0.892, 10.259], [-1.547, 4.479, 10.266], [-0.021, 1.793, 10.279], [-3.115, 1.787, 10.292], [-12.41, 1.786, 10.342], [-9.316, 1.783, 10.34], [-6.224, 1.783, 10.357], [-10.621, 3.092, 12.431], [-7.825, 3.116, 12.434], [-2.272, 3.069, 12.45], [-2.213, 0.383, 12.459], [-10.663, 0.425, 12.47], [-7.829, 0.452, 12.47], [-5.065, 3.179, 12.466], [-5.023, 0.502, 12.481], [-13.392, -2.19, 12.475], [-13.456, 0.507, 12.49], [-9.238, -0.923, 14.473], [-3.628, 4.469, 14.496], [-0.869, 1.782, 14.507], [-12.017, 1.79, 14.521], [-6.448, 1.79, 14.519], [-6.434, -0.917, 14.5], [-12.038, -0.915, 14.515], [-0.833, 4.472, 14.54], [-3.657, 1.782, 14.54], [-9.232, 1.778, 14.536], [-7.84, 3.125, 16.554], [-5.044, 0.433, 16.547], [-13.43, -2.254, 16.558], [-10.627, 0.429, 16.547], [-2.25, 3.126, 16.559], [-10.627, 3.125, 16.557], [-7.84, 0.43, 16.543], [-2.252, 0.435, 16.557], [-13.427, 0.434, 16.552], [-5.042, 3.127, 16.556], [-9.227, 1.776, 18.597], [-6.441, -0.913, 18.597], [-0.849, 4.465, 18.596], [-12.028, -0.916, 18.598], [-3.652, 1.777, 18.602], [-9.231, -0.909, 18.596], [-6.443, 1.777, 18.59], [-0.856, 1.779, 18.593], [-12.025, 1.776, 18.589], [-3.653, 4.471, 18.598], [-7.829, 3.126, 20.637], [-5.056, 0.437, 20.641], [-13.43, -2.26, 20.619], [-10.626, 0.43, 20.631], [-2.256, 3.122, 20.632], [-10.626, 3.121, 20.63], [-7.828, 0.437, 20.641], [-2.255, 0.432, 20.632], [-13.428, 0.43, 20.62], [-5.055, 3.127, 20.637], [-9.236, 1.773, 22.653], [-6.441, -0.898, 22.732], [-0.877, 4.46, 22.654], [-12.004, -0.92, 22.653], [-3.647, 1.774, 22.653], [-9.196, -0.918, 22.671], [-6.444, 1.797, 22.704], [-0.824, 1.773, 22.653], [-12.06, 1.773, 22.652], [-3.688, 4.462, 22.671]]}, "structure_relaxed_in_r2scan": {"lattice_angstrom": [[0.0, 5.38, 0.0], [-13.977, -2.69, 0.0], [5.984, -1.057, 39.03]], "species": ["Pd", "Pd", "Pd", "Pd", "Pd", "Pd", "Pd", "Pd", "Pd", "Pd", "Pd", "Pd", "Pd", "Pd", "Sc", "Sc", "Sc", "Pd", "Sc", "Sc", "N", "N", "N", "N", "N", "N", "N", "N", "N", "Al", "Al", "Al", "Al", "Al", "Al", "Al", "Al", "Al", "N", "N", "N", "N", "N", "N", "N", "N", "N", "Al", "Al", "Al", "Al", "Al", "Al", "Al", "Al", "Al", "N", "N", "N", "N", "N", "N", "N", "N", "N", "Al", "Al", "Al", "Al", "Al", "Al", "Al", "Al", "Al", "N", "N", "N", "N", "N", "N", "N", "N", "N", "Al", "Al", "Al", "Al", "Al", "Al", "Al", "Al", "Al", "N", "N", "N", "N", "N", "N", "N", "N", "N", "Al", "Al", "Al", "Al", "Al", "Al", "Al", "Al", "Al", "N", "N", "N", "N", "N", "N", "N", "N", "N", "Al", "Al", "Al", "Al", "Al", "Al", "Al", "Al", "Al", "N", "N", "N", "N", "N", "N", "N", "N", "N", "Al", "Al", "Al", "Al", "Al", "Al", "Al", "Al", "Al", "N", "N", "N", "N", "N", "N", "N", "N", "N", "Al", "Al", "Al", "Al", "Al", "Al", "Al", "Al", "Al", "N", "N", "N", "N", "N", "N", "N", "N", "N", "Al", "Al", "Al", "Al", "Al", "Al", "Al", "Al", "Al", "Pd", "Pd", "Pd", "Pd", "Pd", "Pd", "Pd", "Pd", "Pd", "Pd", "Pd", "Pd", "Pd", "Pd", "Pd", "Sc", "Sc", "Sc", "Sc", "Sc", "Pd", "Pd", "Pd", "Pd", "Pd", "Pd", "Pd", "Pd", "Pd", "Pd", "Sc", "Sc", "Sc", "Sc", "Sc", "Pd", "Pd", "Pd", "Pd", "Pd", "Pd", "Pd", "Pd", "Pd", "Pd", "Pd", "Pd", "Pd", "Pd", "Pd", "Sc", "Sc", "Sc", "Sc", "Sc", "Pd", "Pd", "Pd", "Pd", "Pd"], "cartesian_positions_angstrom": [[-2.631, 4.164, -14.372], [-8.239, 1.477, -14.374], [-2.638, 1.482, -14.368], [-8.231, -1.206, -14.366], [-5.436, 4.147, -14.299], [-5.434, 1.457, -14.3], [-11.015, 1.488, -14.268], [-13.832, 1.489, -14.269], [-11.02, -1.206, -14.266], [-13.827, -1.205, -14.265], [-6.966, 2.791, -12.326], [-3.903, 0.102, -12.326], [-9.505, 0.157, -12.282], [-1.363, 2.844, -12.282], [-12.423, 0.134, -12.334], [-4.17, 2.797, -12.312], [-6.7, 0.106, -12.313], [-12.424, 2.811, -12.226], [-9.662, 2.877, -12.204], [-1.207, 0.183, -12.205], [-7.812, 2.69, -10.267], [-3.06, 0.001, -10.266], [-10.842, 2.693, -10.303], [-0.029, 0.003, -10.303], [-6.244, 0.003, -10.244], [-4.626, 2.694, -10.244], [-12.423, -0.0, -10.232], [-9.325, -0.018, -10.16], [-1.546, 2.672, -10.161], [-6.216, 1.811, -9.703], [-4.654, -0.879, -9.702], [-12.424, 1.797, -9.685], [-10.879, -0.9, -9.662], [-7.778, -0.914, -9.642], [-13.968, -0.9, -9.663], [-3.093, 1.776, -9.642], [-9.315, 1.752, -9.614], [-1.556, 4.442, -9.614], [-6.216, 1.803, -7.78], [-4.654, -0.887, -7.779], [-12.424, 1.8, -7.776], [-7.765, -0.901, -7.742], [-3.105, 1.789, -7.742], [-1.55, 4.487, -7.733], [-9.321, 1.797, -7.733], [-10.875, -0.903, -7.752], [-13.972, -0.904, -7.752], [-4.663, 2.698, -7.189], [-6.208, 0.008, -7.189], [-12.424, 0.002, -7.179], [-10.877, 2.692, -7.161], [-13.97, 2.692, -7.161], [-7.758, 2.69, -7.162], [-3.113, 0.0, -7.161], [-9.321, -0.008, -7.167], [-1.55, 2.682, -7.167], [-12.424, 0.005, -5.274], [-9.32, -0.002, -5.266], [-10.873, 2.69, -5.264], [-6.21, 0.004, -5.278], [-7.764, 2.689, -5.263], [-3.107, -0.0, -5.263], [-4.661, 2.694, -5.278], [0.002, -0.0, -5.264], [-1.551, 2.688, -5.266], [0.002, 1.795, -4.682], [-10.873, -0.895, -4.682], [-12.424, 1.793, -4.677], [-7.762, -0.894, -4.685], [-9.317, 1.792, -4.682], [-4.662, 4.484, -4.684], [-6.209, 1.794, -4.684], [-1.553, 4.482, -4.682], [-3.109, 1.796, -4.685], [0.0, 1.793, -2.781], [-10.871, -0.897, -2.781], [-12.424, 1.793, -2.781], [-7.765, -0.897, -2.781], [-9.318, 1.793, -2.781], [-4.659, 4.483, -2.781], [-6.212, 1.793, -2.781], [-1.553, 4.483, -2.781], [-3.106, 1.793, -2.781], [-12.424, 0.0, -2.193], [-9.318, 0.0, -2.193], [-10.871, 2.69, -2.193], [-6.212, 0.0, -2.193], [-7.765, 2.69, -2.193], [-3.106, 0.0, -2.193], [-4.659, 2.69, -2.193], [0.0, 0.0, -2.193], [-1.553, 2.69, -2.193], [-12.424, 0.0, -0.294], [-9.318, 0.0, -0.294], [-10.871, 2.69, -0.294], [-6.212, 0.0, -0.294], [-7.765, 2.69, -0.294], [-3.106, 0.0, -0.294], [-4.659, 2.69, -0.294], [0.0, 0.0, -0.294], [-1.553, 2.69, -0.294], [0.0, 1.793, 0.294], [-10.871, -0.897, 0.294], [-12.424, 1.793, 0.294], [-7.765, -0.897, 0.294], [-9.318, 1.793, 0.294], [-4.659, 4.483, 0.294], [-6.212, 1.793, 0.294], [-1.553, 4.483, 0.294], [-3.106, 1.793, 0.294], [0.0, 1.793, 2.193], [-10.871, -0.897, 2.193], [-12.424, 1.793, 2.193], [-7.765, -0.897, 2.193], [-9.318, 1.793, 2.193], [-4.659, 4.483, 2.193], [-6.212, 1.793, 2.193], [-1.553, 4.483, 2.193], [-3.106, 1.793, 2.193], [-12.424, 0.0, 2.781], [-9.318, 0.0, 2.781], [-10.871, 2.69, 2.781], [-6.212, 0.0, 2.781], [-7.765, 2.69, 2.781], [-3.106, 0.0, 2.781], [-4.659, 2.69, 2.781], [0.0, 0.0, 2.781], [-1.553, 2.69, 2.781], [-12.425, 0.002, 4.684], [-9.318, 0.001, 4.686], [-10.872, 2.692, 4.681], [-6.212, 0.002, 4.685], [-7.764, 2.692, 4.68], [-3.106, 0.001, 4.685], [-4.66, 2.692, 4.681], [0.001, 0.002, 4.682], [-1.553, 2.692, 4.684], [-0.001, 1.794, 5.272], [-10.873, -0.896, 5.271], [-12.423, 1.796, 5.271], [-7.763, -0.897, 5.271], [-9.318, 1.798, 5.265], [-4.659, 4.483, 5.271], [-6.213, 1.796, 5.27], [-1.55, 4.486, 5.269], [-3.108, 1.797, 5.268], [-9.316, 1.803, 7.163], [-3.112, 1.8, 7.169], [-12.42, 1.796, 7.174], [-1.546, 4.488, 7.172], [-6.214, 1.797, 7.172], [-0.003, 1.793, 7.176], [-4.657, 4.482, 7.175], [-10.876, -0.896, 7.175], [-7.762, -0.897, 7.176], [-9.319, 0.012, 7.739], [-3.102, 0.007, 7.747], [-1.559, 2.693, 7.753], [-6.208, 0.006, 7.757], [-12.43, 0.006, 7.762], [-13.969, 2.69, 7.77], [-4.666, 2.689, 7.77], [-7.766, 2.687, 7.768], [-10.867, 2.688, 7.765], [-9.318, 0.012, 9.628], [-3.1, 0.003, 9.644], [-1.562, 2.687, 9.655], [-6.208, -0.006, 9.657], [-12.43, -0.007, 9.664], [-13.968, 2.678, 9.681], [-4.667, 2.677, 9.684], [-10.863, 2.679, 9.676], [-7.769, 2.677, 9.682], [-7.776, -0.884, 10.239], [-10.863, -0.886, 10.242], [-4.641, -0.889, 10.274], [-1.549, 4.481, 10.281], [-0.022, 1.795, 10.297], [-3.116, 1.785, 10.306], [-12.402, 1.778, 10.354], [-9.315, 1.774, 10.354], [-6.226, 1.772, 10.365], [-10.65, 3.08, 12.388], [-7.823, 3.088, 12.389], [-2.228, 3.067, 12.408], [-2.251, 0.383, 12.42], [-10.643, 0.416, 12.437], [-7.826, 0.429, 12.438], [-5.036, 3.128, 12.429], [-5.044, 0.459, 12.452], [-13.429, -2.239, 12.445], [-13.423, 0.463, 12.458], [-9.236, -0.95, 14.398], [-3.628, 4.442, 14.427], [-0.865, 1.757, 14.443], [-12.016, 1.768, 14.459], [-6.446, 1.769, 14.458], [-6.436, -0.941, 14.483], [-12.034, -0.937, 14.497], [-0.841, 4.449, 14.525], [-3.647, 1.763, 14.527], [-9.234, 1.763, 14.522], [-7.84, 3.11, 16.512], [-5.042, 0.415, 16.501], [-13.43, -2.272, 16.514], [-10.623, 0.414, 16.501], [-2.246, 3.109, 16.518], [-10.627, 3.11, 16.515], [-7.84, 0.414, 16.498], [-2.252, 0.417, 16.516], [-13.424, 0.415, 16.508], [-5.039, 3.109, 16.512], [-9.229, 1.764, 18.578], [-6.44, -0.927, 18.584], [-0.846, 4.452, 18.581], [-12.029, -0.928, 18.581], [-3.649, 1.764, 18.583], [-9.23, -0.923, 18.555], [-6.44, 1.76, 18.547], [-0.853, 1.762, 18.553], [-12.021, 1.759, 18.548], [-3.65, 4.455, 18.557], [-7.83, 3.11, 20.617], [-5.049, 0.421, 20.62], [-13.426, -2.275, 20.603], [-10.625, 0.418, 20.614], [-2.253, 3.11, 20.614], [-10.625, 3.108, 20.614], [-7.83, 0.422, 20.62], [-2.252, 0.419, 20.616], [-13.427, 0.416, 20.603], [-5.05, 3.109, 20.618], [-9.236, 1.763, 22.63], [-6.44, -0.918, 22.656], [-0.862, 4.451, 22.624], [-12.016, -0.93, 22.623], [-3.641, 1.763, 22.63], [-9.198, -0.928, 22.678], [-6.439, 1.771, 22.701], [-0.822, 1.761, 22.659], [-12.055, 1.759, 22.659], [-3.68, 4.451, 22.679]]}}, {"contact_face": "(111)", "contact_strains_percent": [-4.3, -4.3], "area_angstrom2": 25.1, "formula": "Al27N27Pd18Sc8", "electron_barrier_eV": 3.2, "hole_barrier_eV": 2.4, "interface_energy_J_per_m2": 1.46, "rough_electron_barrier_at_the_opposite_face_eV": 1.27, "k_mesh": [6, 6, 1], "largest_force_eV_per_angstrom": 0.102, "relaxation_settled": true, "thickest_mixed_layer_angstrom": 0.0, "contact_atoms": 26, "contact_atoms_over_3.6_angstrom_from_the_semiconductors": 20, "structure_from_the_learned_potential": {"lattice_angstrom": [[0.0, 5.38, 0.0], [-4.659, -2.69, 0.0], [1.54, -0.887, 38.787]], "species": ["Sc", "Pd", "Pd", "Pd", "Sc", "Pd", "Pd", "Pd", "Sc", "Sc", "N", "N", "N", "Al", "Al", "Al", "N", "N", "N", "Al", "Al", "Al", "N", "N", "N", "Al", "Al", "Al", "N", "N", "N", "Al", "Al", "Al", "N", "N", "N", "Al", "Al", "Al", "N", "N", "N", "Al", "Al", "Al", "N", "N", "N", "Al", "Al", "Al", "N", "N", "N", "Al", "Al", "Al", "N", "N", "N", "Al", "Al", "Al", "Pd", "Pd", "Pd", "Sc", "Sc", "Pd", "Pd", "Pd", "Sc", "Pd", "Pd", "Pd", "Sc", "Pd", "Pd", "Pd"], "cartesian_positions_angstrom": [[-3.1, 3.58, -16.615], [-0.772, 2.242, -16.538], [-0.769, 4.923, -16.537], [-3.108, 0.89, -16.536], [-4.656, 0.891, -14.216], [-0.015, 0.905, -14.142], [-2.333, 2.215, -14.142], [-2.308, -0.447, -14.14], [-3.106, -1.796, -11.949], [-1.551, 0.894, -11.941], [-3.042, -0.038, -10.379], [-0.002, 0.072, -10.377], [-1.616, 2.65, -10.378], [-3.158, 1.762, -9.658], [-1.501, 4.45, -9.657], [-4.657, -0.838, -9.657], [-3.118, 1.786, -7.8], [-1.542, 4.475, -7.799], [-4.659, -0.884, -7.8], [-1.558, 2.686, -7.157], [-3.102, -0.004, -7.157], [-0.0, 0.004, -7.158], [-3.104, -0.002, -5.291], [-0.0, 0.001, -5.291], [-1.555, 2.688, -5.291], [-0.0, 1.793, -4.662], [-1.553, 4.482, -4.662], [-3.107, 1.792, -4.662], [0.0, 1.793, -2.781], [-1.553, 4.483, -2.781], [-3.106, 1.793, -2.781], [-3.106, 0.0, -2.193], [0.0, 0.0, -2.193], [-1.553, 2.69, -2.193], [-3.106, 0.0, -0.294], [0.0, 0.0, -0.294], [-1.553, 2.69, -0.294], [0.0, 1.793, 0.294], [-1.553, 4.483, 0.294], [-3.106, 1.793, 0.294], [0.0, 1.793, 2.193], [-1.553, 4.483, 2.193], [-3.106, 1.793, 2.193], [-3.106, 0.0, 2.781], [0.0, 0.0, 2.781], [-1.553, 2.69, 2.781], [-3.106, 0.0, 4.69], [-0.0, 0.0, 4.678], [-1.553, 2.69, 4.694], [0.002, 1.786, 5.264], [-1.548, 4.489, 5.263], [-3.113, 1.796, 5.264], [-1.542, -0.884, 7.177], [-3.12, 1.798, 7.177], [-4.654, -0.91, 7.178], [-1.553, 2.691, 7.708], [-3.105, 0.002, 7.728], [-4.659, -2.688, 7.785], [-1.553, 2.69, 9.595], [-3.105, 0.001, 9.637], [-0.001, 0.001, 9.794], [-0.016, 1.852, 10.262], [-1.595, 4.44, 10.265], [-3.048, 1.779, 10.264], [-4.652, 0.011, 12.673], [-2.342, 1.34, 12.674], [-2.346, -1.326, 12.674], [-0.006, 0.007, 12.861], [-1.559, 2.696, 15.095], [-3.891, 1.349, 15.121], [-3.887, -1.336, 15.121], [-1.563, 0.011, 15.124], [-3.113, 0.005, 17.509], [-0.785, 4.039, 17.489], [-0.786, 1.353, 17.489], [-3.112, 2.698, 17.489], [-0.007, 0.004, 19.847], [-2.339, 1.35, 19.864], [-2.339, -1.339, 19.864], [-0.008, 2.696, 19.865]]}, "structure_relaxed_in_r2scan": {"lattice_angstrom": [[0.0, 5.38, 0.0], [-4.659, -2.69, 0.0], [1.542, -0.888, 38.805]], "species": ["Sc", "Pd", "Pd", "Pd", "Sc", "Pd", "Pd", "Pd", "Sc", "Sc", "N", "N", "N", "Al", "Al", "Al", "N", "N", "N", "Al", "Al", "Al", "N", "N", "N", "Al", "Al", "Al", "N", "N", "N", "Al", "Al", "Al", "N", "N", "N", "Al", "Al", "Al", "N", "N", "N", "Al", "Al", "Al", "N", "N", "N", "Al", "Al", "Al", "N", "N", "N", "Al", "Al", "Al", "N", "N", "N", "Al", "Al", "Al", "Pd", "Pd", "Pd", "Sc", "Sc", "Pd", "Pd", "Pd", "Sc", "Pd", "Pd", "Pd", "Sc", "Pd", "Pd", "Pd"], "cartesian_positions_angstrom": [[-3.104, 3.579, -16.626], [-0.775, 2.241, -16.538], [-0.772, 4.926, -16.539], [-3.106, 0.889, -16.539], [-4.656, 0.895, -14.234], [-0.016, 0.903, -14.138], [-2.327, 2.22, -14.138], [-2.312, -0.442, -14.137], [-3.104, -1.793, -11.99], [-1.552, 0.895, -11.968], [-3.045, -0.034, -10.313], [-0.001, 0.068, -10.315], [-1.613, 2.654, -10.315], [-3.155, 1.766, -9.662], [-1.505, 4.453, -9.662], [-4.657, -0.842, -9.663], [-3.117, 1.787, -7.77], [-1.542, 4.476, -7.77], [-4.659, -0.885, -7.77], [-1.558, 2.686, -7.174], [-3.101, -0.004, -7.174], [-0.0, 0.006, -7.174], [-3.103, -0.002, -5.279], [0.0, 0.003, -5.279], [-1.556, 2.688, -5.279], [0.0, 1.795, -4.675], [-1.552, 4.482, -4.675], [-3.107, 1.792, -4.675], [0.0, 1.793, -2.781], [-1.553, 4.483, -2.781], [-3.106, 1.793, -2.781], [-3.106, 0.0, -2.193], [0.0, 0.0, -2.193], [-1.553, 2.69, -2.193], [-3.106, 0.0, -0.294], [0.0, 0.0, -0.294], [-1.553, 2.69, -0.294], [0.0, 1.793, 0.294], [-1.553, 4.483, 0.294], [-3.106, 1.793, 0.294], [0.0, 1.793, 2.193], [-1.553, 4.483, 2.193], [-3.106, 1.793, 2.193], [-3.106, 0.0, 2.781], [0.0, 0.0, 2.781], [-1.553, 2.69, 2.781], [-3.106, 0.0, 4.677], [-0.0, 0.0, 4.666], [-1.553, 2.69, 4.68], [0.001, 1.786, 5.275], [-1.547, 4.488, 5.274], [-3.113, 1.796, 5.275], [-1.542, -0.887, 7.168], [-3.12, 1.798, 7.168], [-4.656, -0.911, 7.168], [-1.553, 2.69, 7.737], [-3.106, 0.0, 7.753], [-4.659, -2.69, 7.816], [-1.554, 2.69, 9.6], [-3.106, 0.0, 9.631], [-0.001, 0.001, 9.778], [-0.012, 1.853, 10.301], [-1.598, 4.442, 10.303], [-3.05, 1.775, 10.301], [-4.653, 0.008, 12.688], [-2.341, 1.341, 12.688], [-2.343, -1.328, 12.689], [-0.006, 0.005, 12.913], [-1.558, 2.698, 15.113], [-3.89, 1.349, 15.139], [-3.885, -1.336, 15.139], [-1.562, 0.012, 15.139], [-3.113, 0.005, 17.532], [-0.785, 4.039, 17.504], [-0.785, 1.35, 17.506], [-3.114, 2.695, 17.507], [-0.007, 0.005, 19.863], [-2.338, 1.349, 19.879], [-2.338, -1.338, 19.881], [-0.006, 2.696, 19.881]]}}, {"contact_face": "(110)", "contact_strains_percent": [4.2, -4.3], "area_angstrom2": 66.8, "formula": "Al72N72Pd45Sc17", "electron_barrier_eV": 2.7, "hole_barrier_eV": 2.91, "interface_energy_J_per_m2": 1.83, "rough_electron_barrier_at_the_opposite_face_eV": 2.92, "k_mesh": [6, 2, 1], "largest_force_eV_per_angstrom": 0.069, "relaxation_settled": true, "thickest_mixed_layer_angstrom": 0.0, "contact_atoms": 62, "contact_atoms_over_3.6_angstrom_from_the_semiconductors": 44, "structure_from_the_learned_potential": {"lattice_angstrom": [[0.0, 5.38, 0.0], [-12.424, 0.0, 0.0], [2.998, -1.369, 37.663]], "species": ["Sc", "Sc", "Pd", "Sc", "Pd", "Pd", "Pd", "Pd", "Pd", "Pd", "Pd", "Pd", "Pd", "Pd", "Sc", "Sc", "Pd", "Sc", "Sc", "Sc", "N", "N", "N", "N", "N", "N", "N", "N", "Al", "Al", "Al", "Al", "Al", "Al", "Al", "Al", "N", "N", "N", "N", "N", "N", "N", "N", "Al", "Al", "Al", "Al", "Al", "Al", "Al", "Al", "N", "N", "N", "N", "N", "N", "N", "N", "Al", "Al", "Al", "Al", "Al", "Al", "Al", "Al", "N", "N", "N", "N", "N", "N", "N", "N", "Al", "Al", "Al", "Al", "Al", "Al", "Al", "Al", "N", "N", "N", "N", "N", "N", "N", "N", "Al", "Al", "Al", "Al", "Al", "Al", "Al", "Al", "N", "N", "N", "N", "N", "N", "N", "N", "Al", "Al", "Al", "Al", "Al", "Al", "Al", "Al", "N", "N", "N", "N", "N", "N", "N", "N", "Al", "Al", "Al", "Al", "Al", "Al", "Al", "Al", "N", "N", "N", "N", "N", "N", "N", "N", "Al", "Al", "Al", "Al", "Al", "Al", "Al", "Al", "N", "N", "N", "N", "N", "N", "N", "N", "Al", "Al", "Al", "Al", "Al", "Al", "Al", "Al", "Pd", "Pd", "Pd", "Pd", "Pd", "Pd", "Pd", "Pd", "Sc", "Pd", "Sc", "Sc", "Pd", "Pd", "Pd", "Pd", "Pd", "Pd", "Sc", "Sc", "Sc", "Pd", "Pd", "Pd", "Pd", "Pd", "Pd", "Pd", "Pd", "Pd", "Sc", "Sc", "Sc", "Pd", "Pd", "Pd", "Pd", "Pd", "Pd", "Pd", "Pd", "Pd"], "cartesian_positions_angstrom": [[-0.814, 3.125, -15.72], [-4.872, 3.093, -15.684], [-9.069, 0.416, -15.618], [-9.041, 3.097, -15.494], [-4.898, 0.391, -15.508], [-0.828, 0.454, -15.416], [-6.963, 1.711, -14.337], [-7.067, 4.481, -14.238], [-11.077, 4.503, -14.196], [-11.042, 1.682, -14.139], [-2.884, 4.52, -14.086], [-2.94, 1.757, -13.987], [-0.713, 3.091, -13.118], [-5.162, 3.197, -12.996], [-8.801, 0.366, -12.6], [-0.623, 0.392, -12.416], [-7.912, 2.897, -12.227], [-10.494, 3.111, -12.124], [-5.054, 0.556, -12.219], [-2.983, 3.406, -11.659], [-9.327, 0.035, -10.428], [-3.122, 5.236, -10.36], [-6.145, 0.028, -10.373], [-4.574, 2.605, -10.33], [-0.04, 0.049, -10.333], [-1.617, 2.665, -10.22], [-10.891, 2.75, -10.158], [-7.76, 2.711, -10.136], [-7.746, 4.532, -9.747], [-6.196, 1.8, -9.693], [-0.021, 1.832, -9.66], [-10.88, 4.58, -9.658], [-4.707, 4.409, -9.642], [-9.318, 1.806, -9.654], [-1.507, 4.472, -9.604], [-3.1, 1.626, -9.601], [-7.764, 4.518, -7.82], [-6.198, 1.789, -7.793], [-4.664, 4.454, -7.771], [-10.87, 4.524, -7.776], [-0.009, 1.795, -7.765], [-9.322, 1.794, -7.768], [-1.547, 4.48, -7.743], [-3.109, 1.741, -7.742], [-7.76, 2.709, -7.214], [-10.872, 2.708, -7.192], [-6.22, 0.003, -7.177], [-9.306, 0.014, -7.164], [-1.556, 2.672, -7.157], [-4.663, 2.663, -7.156], [-12.418, 0.016, -7.143], [-3.115, 5.342, -7.13], [-9.314, 0.002, -5.275], [-10.872, 2.697, -5.29], [-6.211, 5.378, -5.284], [-7.761, 2.697, -5.302], [-3.11, 5.366, -5.258], [-4.658, 2.683, -5.272], [-0.001, 0.002, -5.264], [-1.557, 2.685, -5.272], [-10.867, 4.484, -4.674], [0.004, 1.798, -4.674], [-7.764, 4.482, -4.678], [-9.315, 1.801, -4.686], [-4.666, 4.476, -4.668], [-6.218, 1.793, -4.68], [-1.551, 4.477, -4.667], [-3.107, 1.786, -4.668], [-10.871, 4.483, -2.781], [0.0, 1.793, -2.781], [-7.765, 4.483, -2.781], [-9.318, 1.793, -2.781], [-4.659, 4.483, -2.781], [-6.212, 1.793, -2.781], [-1.553, 4.483, -2.781], [-3.106, 1.793, -2.781], [-9.318, 0.0, -2.193], [-10.871, 2.69, -2.193], [-6.212, 5.38, -2.193], [-7.765, 2.69, -2.193], [-3.106, 5.38, -2.193], [-4.659, 2.69, -2.193], [0.0, 0.0, -2.193], [-1.553, 2.69, -2.193], [-9.318, 0.0, -0.294], [-10.871, 2.69, -0.294], [-6.212, 5.38, -0.294], [-7.765, 2.69, -0.294], [-3.106, 5.38, -0.294], [-4.659, 2.69, -0.294], [0.0, 0.0, -0.294], [-1.553, 2.69, -0.294], [-10.871, 4.483, 0.294], [0.0, 1.793, 0.294], [-7.765, 4.483, 0.294], [-9.318, 1.793, 0.294], [-4.659, 4.483, 0.294], [-6.212, 1.793, 0.294], [-1.553, 4.483, 0.294], [-3.106, 1.793, 0.294], [-10.871, 4.483, 2.193], [0.0, 1.793, 2.193], [-7.765, 4.483, 2.193], [-9.318, 1.793, 2.193], [-4.659, 4.483, 2.193], [-6.212, 1.793, 2.193], [-1.553, 4.483, 2.193], [-3.106, 1.793, 2.193], [-9.318, 0.0, 2.781], [-10.871, 2.69, 2.781], [-6.212, 5.38, 2.781], [-7.765, 2.69, 2.781], [-3.106, 5.38, 2.781], [-4.659, 2.69, 2.781], [0.0, 0.0, 2.781], [-1.553, 2.69, 2.781], [-9.313, 0.0, 4.69], [-10.868, 2.688, 4.687], [-6.213, 5.378, 4.692], [-7.764, 2.692, 4.692], [-3.111, 5.38, 4.688], [-4.66, 2.692, 4.691], [0.001, 0.002, 4.687], [-1.556, 2.688, 4.686], [-10.867, 4.483, 5.255], [0.001, 1.797, 5.26], [-7.763, 4.484, 5.277], [-9.314, 1.792, 5.266], [-4.661, 4.484, 5.273], [-6.213, 1.792, 5.265], [-1.556, 4.484, 5.25], [-3.11, 1.793, 5.266], [-1.555, 4.484, 7.153], [-10.868, 4.484, 7.162], [-6.214, 1.788, 7.177], [-12.421, 1.804, 7.176], [-9.311, 1.792, 7.182], [-3.113, 1.796, 7.184], [-4.657, 4.484, 7.195], [-7.764, 4.484, 7.204], [-0.003, 5.379, 7.706], [-1.559, 2.702, 7.728], [-10.859, 2.698, 7.734], [-3.092, 5.379, 7.742], [-4.673, 2.687, 7.75], [-7.757, 2.683, 7.753], [-9.331, 5.38, 7.752], [-6.207, 0.006, 7.769], [-0.011, 0.002, 9.611], [-1.571, 2.692, 9.662], [-10.841, 2.687, 9.67], [-3.051, 5.37, 9.674], [-7.741, 2.67, 9.687], [-4.7, 2.674, 9.682], [-9.37, 5.37, 9.69], [-6.198, 5.374, 9.71], [-12.422, 1.804, 10.164], [-3.12, 1.795, 10.224], [-7.783, 4.489, 10.233], [-4.623, 4.48, 10.256], [-9.309, 1.78, 10.279], [-10.932, 4.469, 10.312], [-1.505, 4.462, 10.337], [-6.218, 1.763, 10.393], [-12.301, 0.41, 12.306], [-8.178, 3.045, 12.308], [-12.318, 3.146, 12.337], [-3.895, 3.098, 12.34], [-3.889, 0.414, 12.336], [-8.208, 0.392, 12.363], [-6.038, 1.726, 13.464], [-10.259, 1.754, 13.612], [-6.052, 4.436, 13.6], [-1.882, 1.754, 13.683], [-10.214, 4.427, 13.702], [-1.919, 4.431, 13.735], [-8.109, 3.093, 15.04], [-12.266, 0.393, 15.094], [-4.02, 0.397, 15.078], [-4.025, 3.078, 15.087], [-8.116, 0.409, 15.098], [-12.265, 3.081, 15.135], [-6.072, 1.741, 16.449], [-10.185, 1.741, 16.423], [-1.929, 1.738, 16.452], [-6.07, 4.431, 16.449], [-10.187, 4.434, 16.502], [-1.932, 4.431, 16.506], [-4.01, 3.086, 17.874], [-8.126, 3.077, 17.854], [-12.268, 3.093, 17.895], [-4.01, 0.402, 17.857], [-8.124, 0.391, 17.894], [-12.268, 0.397, 17.883], [-6.07, 4.428, 19.25], [-10.183, 4.432, 19.331], [-1.928, 4.426, 19.308], [-6.075, 1.743, 19.312], [-10.204, 1.741, 19.229], [-1.911, 1.741, 19.239], [-3.983, 0.386, 20.613], [-8.152, 0.407, 20.703], [-12.275, 0.386, 20.704], [-3.984, 3.077, 20.657], [-8.157, 3.092, 20.67], [-12.265, 3.092, 20.687]]}, "structure_relaxed_in_r2scan": {"lattice_angstrom": [[0.0, 5.38, 0.0], [-12.424, 0.0, 0.0], [3.053, -1.282, 37.633]], "species": ["Sc", "Sc", "Pd", "Sc", "Pd", "Pd", "Pd", "Pd", "Pd", "Pd", "Pd", "Pd", "Pd", "Pd", "Sc", "Sc", "Pd", "Sc", "Sc", "Sc", "N", "N", "N", "N", "N", "N", "N", "N", "Al", "Al", "Al", "Al", "Al", "Al", "Al", "Al", "N", "N", "N", "N", "N", "N", "N", "N", "Al", "Al", "Al", "Al", "Al", "Al", "Al", "Al", "N", "N", "N", "N", "N", "N", "N", "N", "Al", "Al", "Al", "Al", "Al", "Al", "Al", "Al", "N", "N", "N", "N", "N", "N", "N", "N", "Al", "Al", "Al", "Al", "Al", "Al", "Al", "Al", "N", "N", "N", "N", "N", "N", "N", "N", "Al", "Al", "Al", "Al", "Al", "Al", "Al", "Al", "N", "N", "N", "N", "N", "N", "N", "N", "Al", "Al", "Al", "Al", "Al", "Al", "Al", "Al", "N", "N", "N", "N", "N", "N", "N", "N", "Al", "Al", "Al", "Al", "Al", "Al", "Al", "Al", "N", "N", "N", "N", "N", "N", "N", "N", "Al", "Al", "Al", "Al", "Al", "Al", "Al", "Al", "N", "N", "N", "N", "N", "N", "N", "N", "Al", "Al", "Al", "Al", "Al", "Al", "Al", "Al", "Pd", "Pd", "Pd", "Pd", "Pd", "Pd", "Pd", "Pd", "Sc", "Pd", "Sc", "Sc", "Pd", "Pd", "Pd", "Pd", "Pd", "Pd", "Sc", "Sc", "Sc", "Pd", "Pd", "Pd", "Pd", "Pd", "Pd", "Pd", "Pd", "Pd", "Sc", "Sc", "Sc", "Pd", "Pd", "Pd", "Pd", "Pd", "Pd", "Pd", "Pd", "Pd"], "cartesian_positions_angstrom": [[-0.862, 3.045, -15.643], [-4.943, 3.016, -15.645], [-9.113, 0.328, -15.559], [-9.103, 3.02, -15.551], [-4.948, 0.317, -15.464], [-0.872, 0.367, -15.42], [-7.036, 1.625, -14.296], [-7.104, 4.403, -14.193], [-11.122, 4.429, -14.166], [-11.101, 1.608, -14.158], [-2.915, 4.444, -14.067], [-2.967, 1.681, -13.968], [-0.749, 3.004, -13.002], [-5.181, 3.073, -12.972], [-8.873, 0.286, -12.575], [-0.568, 0.307, -12.44], [-7.97, 2.856, -12.197], [-10.529, 3.0, -12.145], [-5.293, 0.394, -12.365], [-3.03, 3.42, -11.628], [-9.316, 0.044, -10.387], [-3.111, 5.235, -10.286], [-6.148, 0.033, -10.354], [-4.576, 2.644, -10.256], [-0.041, 0.041, -10.324], [-1.617, 2.669, -10.203], [-10.884, 2.744, -10.149], [-7.76, 2.717, -10.106], [-7.747, 4.538, -9.742], [-6.186, 1.808, -9.701], [-0.023, 1.824, -9.679], [-10.874, 4.576, -9.679], [-4.702, 4.44, -9.618], [-9.309, 1.809, -9.65], [-1.505, 4.473, -9.596], [-3.106, 1.627, -9.602], [-7.76, 4.524, -7.799], [-6.198, 1.793, -7.778], [-4.668, 4.468, -7.737], [-10.868, 4.523, -7.773], [-0.006, 1.795, -7.763], [-9.322, 1.797, -7.75], [-1.54, 4.48, -7.721], [-3.106, 1.75, -7.726], [-7.759, 2.712, -7.222], [-10.872, 2.709, -7.202], [-6.221, 0.012, -7.169], [-9.308, 0.016, -7.169], [-1.551, 2.673, -7.163], [-4.662, 2.669, -7.163], [-12.411, 0.018, -7.15], [-3.109, 5.35, -7.133], [-9.314, 0.004, -5.269], [-10.872, 2.7, -5.285], [-6.212, 5.384, -5.269], [-7.76, 2.7, -5.295], [-3.106, 5.369, -5.25], [-4.656, 2.686, -5.266], [0.004, 0.005, -5.258], [-1.554, 2.687, -5.265], [-10.865, 4.486, -4.681], [0.006, 1.8, -4.68], [-7.764, 4.484, -4.684], [-9.314, 1.804, -4.696], [-4.665, 4.479, -4.676], [-6.217, 1.798, -4.685], [-1.547, 4.48, -4.675], [-3.106, 1.789, -4.676], [-10.871, 4.483, -2.781], [0.0, 1.793, -2.781], [-7.765, 4.483, -2.781], [-9.318, 1.793, -2.781], [-4.659, 4.483, -2.781], [-6.212, 1.793, -2.781], [-1.553, 4.483, -2.781], [-3.106, 1.793, -2.781], [-9.318, 0.0, -2.193], [-10.871, 2.69, -2.193], [-6.212, 5.38, -2.193], [-7.765, 2.69, -2.193], [-3.106, 5.38, -2.193], [-4.659, 2.69, -2.193], [0.0, 0.0, -2.193], [-1.553, 2.69, -2.193], [-9.318, 0.0, -0.294], [-10.871, 2.69, -0.294], [-6.212, 5.38, -0.294], [-7.765, 2.69, -0.294], [-3.106, 5.38, -0.294], [-4.659, 2.69, -0.294], [0.0, 0.0, -0.294], [-1.553, 2.69, -0.294], [-10.871, 4.483, 0.294], [0.0, 1.793, 0.294], [-7.765, 4.483, 0.294], [-9.318, 1.793, 0.294], [-4.659, 4.483, 0.294], [-6.212, 1.793, 0.294], [-1.553, 4.483, 0.294], [-3.106, 1.793, 0.294], [-10.871, 4.483, 2.193], [0.0, 1.793, 2.193], [-7.765, 4.483, 2.193], [-9.318, 1.793, 2.193], [-4.659, 4.483, 2.193], [-6.212, 1.793, 2.193], [-1.553, 4.483, 2.193], [-3.106, 1.793, 2.193], [-9.318, 0.0, 2.781], [-10.871, 2.69, 2.781], [-6.212, 5.38, 2.781], [-7.765, 2.69, 2.781], [-3.106, 5.38, 2.781], [-4.659, 2.69, 2.781], [0.0, 0.0, 2.781], [-1.553, 2.69, 2.781], [-9.315, -0.001, 4.684], [-10.869, 2.687, 4.682], [-6.213, 5.377, 4.684], [-7.764, 2.692, 4.684], [-3.109, 5.38, 4.682], [-4.661, 2.69, 4.684], [0.0, 0.002, 4.68], [-1.554, 2.687, 4.681], [-10.87, 4.482, 5.264], [0.001, 1.795, 5.27], [-7.764, 4.483, 5.281], [-9.314, 1.792, 5.271], [-4.661, 4.483, 5.276], [-6.213, 1.79, 5.269], [-1.554, 4.482, 5.259], [-3.11, 1.793, 5.271], [-1.552, 4.481, 7.152], [-10.875, 4.48, 7.16], [-6.215, 1.785, 7.166], [-12.422, 1.798, 7.177], [-9.31, 1.791, 7.174], [-3.113, 1.794, 7.176], [-4.658, 4.482, 7.183], [-7.766, 4.483, 7.193], [-0.005, 5.374, 7.742], [-1.56, 2.697, 7.751], [-10.858, 2.693, 7.756], [-3.092, 5.375, 7.754], [-4.677, 2.684, 7.762], [-7.753, 2.682, 7.768], [-9.334, 5.377, 7.762], [-6.208, 0.004, 7.784], [-0.014, -0.006, 9.636], [-1.571, 2.686, 9.656], [-10.835, 2.679, 9.664], [-3.054, 5.369, 9.657], [-7.73, 2.672, 9.677], [-4.706, 2.671, 9.665], [-9.373, 5.366, 9.666], [-6.198, 5.37, 9.696], [-12.42, 1.808, 10.2], [-3.127, 1.796, 10.237], [-7.784, 4.497, 10.252], [-4.624, 4.476, 10.268], [-9.293, 1.774, 10.283], [-10.919, 4.458, 10.345], [-1.524, 4.452, 10.371], [-6.212, 1.755, 10.425], [-12.293, 0.408, 12.323], [-8.249, 3.092, 12.303], [-12.305, 3.147, 12.37], [-3.829, 3.134, 12.341], [-3.876, 0.424, 12.322], [-8.201, 0.41, 12.371], [-6.03, 1.772, 13.314], [-10.259, 1.75, 13.63], [-6.056, 4.453, 13.67], [-1.876, 1.749, 13.689], [-10.208, 4.435, 13.76], [-1.905, 4.437, 13.781], [-8.092, 3.092, 15.031], [-12.263, 0.397, 15.099], [-4.028, 0.407, 15.061], [-4.035, 3.081, 15.088], [-8.103, 0.417, 15.107], [-12.261, 3.079, 15.158], [-6.066, 1.749, 16.449], [-10.183, 1.747, 16.468], [-1.928, 1.748, 16.479], [-6.065, 4.437, 16.461], [-10.185, 4.437, 16.505], [-1.929, 4.437, 16.51], [-3.995, 3.094, 17.88], [-8.127, 3.084, 17.845], [-12.264, 3.097, 17.912], [-4.002, 0.409, 17.846], [-8.125, 0.397, 17.89], [-12.264, 0.406, 17.883], [-6.073, 4.435, 19.258], [-10.186, 4.437, 19.31], [-1.917, 4.435, 19.314], [-6.069, 1.75, 19.279], [-10.2, 1.745, 19.26], [-1.913, 1.744, 19.255], [-3.997, 0.392, 20.617], [-8.141, 0.405, 20.694], [-12.27, 0.389, 20.709], [-3.992, 3.088, 20.671], [-8.146, 3.094, 20.672], [-12.263, 3.094, 20.696]]}}], "notes_on_the_results": {"notes": ["the search could add or remove atoms at the chemical potentials given, as if from a reservoir, and the interface energy includes what that gained; had the two crystals been their only source, with pure elements left over, the same cells would give 2.15 J/m², or less if those elements reacted in turn"]}, "run_times": ["structure search with the learned potential PET-MAD, 3 runs (80 to 242 atoms): 390 to 1,242 s each on 16 vCPUs (AMD EPYC).", "r²SCAN relaxation in our DFT code, 3 runs (80 to 242 atoms): 162 to 1,142 s each on 16 vCPUs (AMD EPYC, Intel Xeon).", "r²SCAN single point in our DFT code (242 atoms): 2,055 s on 16 vCPUs (Intel Xeon).", "r²SCAN single point in our DFT code, 2 runs (80 to 206 atoms): 70 to 329 s each on 16 vCPUs (AMD EPYC, Intel Xeon)."]}